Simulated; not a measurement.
{"formula": "Li3CaCrN3", "space_group": "R-3", "property": "refractive index and optical absorption", "method": {"name": "r²SCAN by independent particles, moved to HSE06's gap, without excitons, local fields, phonons or spin–orbit coupling", "program": "dft", "known_error": "We have no test on magnets, and in our tests on 54 other crystals with direct gaps over 1.2 eV, it missed the refractive index measured below the gap by 3% on average."}, "notes": ["HSE06 can open a false gap in a magnetic chalcogenide, pnictide or intermetallic compound of V, Cr, Fe, Co or Ni that is really a metal, or make a real gap far too wide: in one of our tests three times the measured one.", "The onsets share the error of HSE06's gap. In our tests on 44 magnetic insulators of 3d metals, HSE06 missed the measured gap, mostly an edge of absorption, by 0.7 eV on average, and was usually too wide.", "The remaining notes are on the crystal's structure and ground state.", "r²SCAN can choose the wrong magnetic order, or give one to a crystal that really has none.", "r²SCAN puts the magnetic metals Cr, Fe and Co too low in energy beside many of their compounds, so this crystal's energy above the hull may be too high."], "caution": "Some of these results are doubtful; see the notes after them.", "values": {"refractive_index_at_long_wavelengths": 2.6, "electronic_permittivity": 6.76, "refractive_index_at_589_nm": 3.29, "refractive_index_at_589_nm_by_polarisation": {"across c": 2.69, "along c": 4.51}, "birefringence_at_long_wavelengths": 0.264, "birefringence_at_589_nm": 1.825, "abbe_number": null, "onset_of_direct_absorption_at_1_per_μm_eV": 1.9, "onset_above_band_gap_eV": 0.0, "onset_of_direct_absorption_at_10_per_μm_eV": 1.94, "direct_absorption_at_589_nm_per_μm": 28, "efficiency_of_an_ideal_solar_cell_0.5_μm_thick_by_direct_absorption_percent": 19.6}, "structure": {"cell": {"a": 5.696, "c": 18.429}, "sites": [["Li", "18f", 0.0234, 0.3917, 0.3707], ["Ca", "6c", 0, 0, 0.1623], ["Cr", "6c", 0, 0, 0.4383], ["N", "18f", 0.0055, 0.3012, 0.5872]], "relaxed_in": "r²SCAN", "starting_structure": "a calculated one from the Open Quantum Materials Database"}, "ground_state": {"method": "r²SCAN", "program": "dft", "energy_above_hull_meV_per_atom": 1, "magnetic_order": "antiferromagnetic"}, "notes_on_the_results": {"notes": ["Every transition is moved up by 1.18 eV, which makes the least direct gap 1.90 eV, as in HSE06. That is also its band gap.", "The transition across r²SCAN's least direct gap is weak: its Kane energy 2|p|²/m is 0.01 eV, as a mean over polarisations. The first transition at that point whose mean Kane energy is 1 eV or more lies 2.76 eV higher. But absorption is strong just above that gap, so the transition across the least direct gap doesn't describe the edge.", "Up to 9 eV, the mean ε₂, smoothed by 0.1 eV, has peaks of 9.4 at 2.1 eV, 0.84 at 3.0 eV, 11 at 5.2 eV and 6.6 at 7.7 eV.", "Light of 589 nm lies above the direct gap, so the index there is the real part of a complex one, which we haven't tested and which can change fast with the wavelength. The mean index doesn't rise from 656 nm to 486, where it is 3.63 and 1.59, so it has no Abbe number.", "The mean indices, the absorption, its onsets and the efficiency are from n and k averaged over the three principal polarisations, whose permittivities are the eigenvalues of the complex tensor. The electronic permittivity is the mean of those eigenvalues in the static limit, and so needn't be the mean index squared. At 589 nm the three polarisations have indices of 2.69, 2.69 and 4.51, and coefficients 4πk/λ of 12, 12 and 59 per μm. Where the polarisations differ much, a real film or powder can be far from their mean, depending on its grains' size and orientation.", "Sunlight (AM1.5G) offers 16.9 mA/cm² above the band gap of 1.90 eV, of which a film 500 nm thick on a mirror, with no reflection at its front, absorbs 13.4. With only the radiative loss of a perfect absorber with that gap, a film's efficiency would be 19.6%. That is as uncertain as the absorption near the edge.", "At photon energies where a polarisation has a negative ε₁ and an ε₂ under 0.05, it reflects light and hardly absorbs it, so its k counts as zero in the absorption, the onsets and the efficiency. That holds for a uniform film, and for these smeared lines, which have no far tails. Lines with tails could absorb much of that light, and so could a film of very fine grains, unless all three ε₁ are negative. Counting that k would raise the efficiency from 19.6 to 22.9%.", "The shift exceeds the gap that it corrects, so the strength of the absorption near the edge is uncertain. Where that absorption is strong, the index is uncertain too, even at long wavelengths. In a magnet one shift for all transitions is crude, and those within an ion's own shell, which colour many such crystals, are missing.", "The remaining notes are on the crystal's structure and ground state.", "Without a U, the gap in r²SCAN of a compound with moments on an open d shell can be several times too narrow."]}, "run_times": {"this_property": ["HSE06 single point with band energies, 2 runs (32 atoms, 25 k-points, bands at 4 k-points, spin-polarised): 59 s to 1.9 min each on 16 vCPUs.", "PBEsol+U single point, 5 runs (32 atoms, 16 k-points, spin-polarised): 8 to 43 s each on 4 vCPUs (Intel Xeon), summing to 2.4 min.", "PBEsol+U search for the lowest filling of the orbitals (32 atoms, 16 k-points, spin-polarised, light settings): 3.5 min on 4 vCPUs (Intel Xeon).", "r²SCAN single point with independent-particle optics (32 atoms, 121 k-points, 218 bands, k·p interpolation between the k-points, spin-polarised): 29 s on 16 vCPUs (AMD EPYC).", "r²SCAN single point with independent-particle optics (32 atoms, 121 k-points, 1 k-point for the optics, 80 empty bands, spin-polarised): 62 s on 16 vCPUs (Intel Xeon).", "Together these used 94 vCPU-minutes."]}}